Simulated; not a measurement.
{"formula": "Ba7Sr4Ca", "space_group": "C2/m", "property": "orbital make-up of the electronic states", "method": {"name": "r²SCAN, with Löwdin's projections of the states", "program": "our DFT code", "known_error": "In our tests on 61 crystals, our DFT code and VASP agreed within 0.05 eV on a centre and 1 point on a share nine times in ten, but another choice of orbitals often changes a share by 10 to 60% of itself, and typically moves a centre by 0.1 eV, or by 0.3 for an early metal's d and 0.7 for a metal's p."}, "notes": ["Our DFT code projects the states on free atoms' orbitals, made orthogonal by Löwdin's method, and our own script averages over energy, so counts and shares are approximate.", "A shell's centre is the mean energy of the middle 80% of its filled states, over all its element's atoms, and its marks are the means around their 10% and 90% points. Its count includes its share of the bonds, so a formally empty shell has one too.", "Energies are from the Fermi level, and states are counted down to −17 eV. A shell may have gaps between its marks, so its centre is a mean and needn't be a level. Weight in a distant band can pull a mark far out, and the centre too.", "Densities of states are of both spins, and are converged to about 5%, except beside narrow peaks and in dips. Those at the Fermi level are averaged over about 0.1 eV, so beside a steep edge they take in its tail.", "The rest of the states lies in shells that aren't named, such as most elements' outer s, or in no orbital, as between the atoms. Most metals' empty p shells aren't projected on, so their neighbours' counts and shares take in part of that weight.", "The empty d shells of Ba, Sr and Ca are projected on for the shares, and not for the counts.", "The d shells of Ba, Sr and Ca are wide enough to take in part of the neighbours' states, so their weight at the Fermi level can be too high.", "These states are calculated without spin–orbit coupling, which would split Ba 5p."], "caution": "The crystal's structure or ground state is in some doubt; see the notes after the results.", "structure": {"cell": {"a": 11.919, "b": 7.077, "c": 17.304, "beta": 92.98}, "sites": [["Ba", "2a", 0, 0, 0], ["Ba", "4i", 0.0037, 0, 0.2571], ["Ba", "4i", 0.335, 0, 0.4233], ["Ba", "4i", 0.3385, 0, 0.1674], ["Sr", "4i", 0.328, 0, 0.9166], ["Sr", "4i", 0.3292, 0, 0.6695], ["Ca", "2c", 0, 0, 0.5]], "relaxed_in": "r²SCAN", "starting_structure": "a calculated one from the Alexandria database"}, "values": {"filled_shells": {"Ba 5p": {"electrons_per_atom": 6.0, "centre_eV": -14.59, "lower_mark_eV": -14.7, "upper_mark_eV": -14.5}}, "states_at_the_fermi_level_per_eV_per_atom": 0.88, "mean_states_per_eV_per_atom_in_ranges_from_the_fermi_level": {"−1.5 to 0 eV": 1.02, "−0.3 to 0 eV": 1.35, "0 to 0.3 eV": 0.72, "0 to 1.5 eV": 1.79}, "shares_at_the_fermi_level_percent": {"Ba 5d": 60, "Sr 4d": 22, "Ca 3d": 3, "the rest": 14}, "states_at_the_fermi_level_per_eV_per_atom_of_its_element": {"Ba 5d": 0.91, "Sr 4d": 0.59, "Ca 3d": 0.34}}, "ground_state": {"method": "r²SCAN", "program": "our DFT code", "energy_above_hull_meV_per_atom": 11, "magnetic_order": "antiferromagnetic"}, "notes_on_the_results": {"notes": ["Within 1.5 eV of the Fermi level the density of states, per eV and atom and averaged over about 0.1 eV, is highest (2.69) at +1.30 eV. Within 1.5 eV of the Fermi level it is lowest (0.54) at −1.30 eV.", "The remaining notes are on the crystal's structure and ground state.", "The crystal's relaxation began in space group P-3m1 with 12 atoms in the primitive cell, and didn't keep that symmetry.", "DFT often gives a metal weak moments that the real one lacks, so this one's may not be real."]}, "run_times": {"this_property": ["Our DFT code, r²SCAN single point with density of states, 2 runs (24 atoms, 75 k-points, 600-point k-mesh for the density of states, spin-polarised): 16 to 17 min each on 16 vCPUs (AMD EPYC).", "Our DFT code, r²SCAN single point with density of states, 2 runs (24 atoms, 75 k-points, 600-point k-mesh for the density of states, spin-polarised): 18 to 19 min each on 32 vCPUs (AMD EPYC).", "Together these used 29 vCPU-hours.", "Of these, the runs added for the analysis of the shells (methods run: r²SCAN) used 14 vCPU-hours.", "Of these, the runs added for the analysis of the Fermi level (methods run: r²SCAN) used 15 vCPU-hours.", "A calculation may also rest on runs that weren't added for it."]}}